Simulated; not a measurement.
{"material": "amorphous Si₈₆B₁₄ at 2.199 g/cm³", "family": "covalent amorphous films", "design": {"base": "Si", "second": "B", "second_percent": 14, "third": null, "third_percent": 0, "fourth": null, "fourth_percent": 0, "packing": 94}, "nominal_atomic_percent": {"B": 14.0, "Si": 86.0}, "method": "One cell of this glass, which learned potentials quenched from the melt and DFT then relaxed. One cell's values scatter about the glass's. Springs hindered gas molecules from forming while it was hot, and where there is Si they also hinder any O from bonding to C or H. The density is an input. So fast a quench leaves far more dangling bonds than a real film has, and the composition may really crystallise or unmix. VASP then calculated the cells in r²SCAN+rVV10 at one k-point, without spin. A cell counts as relaxed if no force is over 0.15 eV/Å. A learned potential proposes how the ions follow a strain or a field, and directions in which it slides are pinned. That can leave one cell's modulus a fifth too high. The moduli are Voigt's averages, an upper bound. Neighbours are counted within 0.4 Å of the sum of their covalent radii but not across four-membered rings, and their means are over the atoms other than hydrogen. The mean bond length averages each kind of bond's median, and leaves out bonds to hydrogen. The formation energy is from the elements' crystals and molecules, whose runs had their own cutoff and k-meshes, with no correction. The electrons' responses are plain r²SCAN's. The spectrum is of independent electrons on a finer mesh, with the empty bands raised by HSE06's shift. The index is at 633 nm, from ε∞ in a finite field, with that spectrum's dispersion. A defect's absorption can pull a cell's index below √ε∞.", "check_against_measurements": {"summary": "Against measurements on deposited films, at their measured densities, this method's mean error, and its root-mean-square error in a change, were: Young's modulus 15% high and 31% (9 cases, and 4 with no value); index 31% high and 76% (10 cases, and 7 with no value); dielectric constant κ 4% low and 23% (13 cases, and 1 with no value). Over amorphous materials of all sorts, they were 1% high and 2% for 50 bond lengths, and 1% high and 13% for 53 coordination numbers. The index did no better than predicting no change. No formation energy or thermal conductivity was compared.", "properties": {"Young's modulus": {"bar": "missed, with an error in a change of 31%, against a bar of 22% and 143% for predicting no change", "least_change_taken_as_resolved": "37%"}, "dielectric constant κ": {"bar": "missed, with an error in a change of 23%, against a bar of 15% and 40% for predicting no change", "least_change_taken_as_resolved": "27%"}, "mean bond length": {"bar": "missed, with an error in a change of 2.7% among films, against a bar of 2% and 22% for predicting no change", "least_change_taken_as_resolved": "4%"}, "mean coordination number": {"bar": "missed, with an error in a change of 13% (15% among films), against a bar of 10% and 69% for predicting no change", "least_change_taken_as_resolved": "17%"}}, "failed": {"refractive index": "an error in a change of 76%, against a bar of 3.5% and 18% for predicting no change"}}, "atoms_in_the_cell": {"B": 14, "Si": 86}, "density_g_per_cm3": 2.199, "youngs_modulus_gpa": 102.836, "mean_coordination": 4.08, "mean_bond_length_angstrom": 2.287, "formation_energy_ev_per_atom": 0.354, "pressure_gpa": -2.895, "bulk_modulus_gpa": 65.627, "shear_modulus_gpa": 41.505, "hse06_gap_between_levels_at_gamma_ev": 0.312, "failures": ["It gave no response to a field. Its gap in r²SCAN is under 0.25 eV, which is too narrow for a finite field."], "structure_from_the_learned_potential": {"cubic_cell_side_angstrom": 12.468, "positions_angstrom": {"B": [[0.852, 8.926, 0.798], [12.216, 4.664, 1.16], [0.964, 8.547, 11.559], [0.805, 1.559, 1.0], [0.218, 11.726, 8.445], [0.384, 12.333, 1.673], [9.599, 0.538, 7.978], [10.305, 1.871, 1.623], [11.695, 1.73, 10.555], [0.052, 10.336, 9.297], [3.682, 6.718, 10.373], [11.714, 1.08, 1.244], [3.147, 3.953, 0.929], [12.314, 9.218, 10.467]], "Si": [[9.566, 7.06, 12.354], [5.804, 11.946, 5.986], [0.67, 2.326, 4.172], [6.172, 1.692, 5.248], [0.878, 9.432, 6.02], [2.418, 2.411, 2.014], [4.072, 11.686, 4.296], [3.917, 10.927, 2.028], [2.996, 7.12, 3.15], [4.102, 5.602, 1.706], [8.064, 2.445, 4.162], [2.934, 2.697, 4.923], [0.929, 2.214, 11.521], [10.119, 11.161, 0.049], [3.13, 7.968, 8.843], [9.806, 11.525, 6.592], [11.21, 6.358, 5.033], [0.548, 4.051, 7.844], [5.72, 3.347, 10.584], [3.928, 4.569, 5.991], [8.508, 11.554, 1.864], [4.577, 0.206, 7.978], [11.689, 5.977, 2.64], [11.676, 10.272, 7.402], [11.3, 3.179, 9.213], [10.664, 9.823, 3.17], [12.264, 2.324, 6.373], [11.282, 0.456, 9.12], [12.111, 8.445, 4.35], [0.459, 0.005, 3.716], [5.308, 10.194, 10.695], [10.467, 8.282, 10.538], [1.41, 4.52, 12.467], [3.011, 1.729, 7.178], [1.913, 9.719, 9.977], [9.444, 0.858, 3.131], [5.711, 10.818, 0.438], [5.395, 7.793, 10.983], [8.793, 9.85, 11.06], [9.936, 4.713, 10.25], [9.087, 3.373, 0.892], [7.521, 9.299, 0.613], [10.485, 0.959, 11.952], [8.243, 1.201, 11.282], [3.773, 7.289, 0.119], [7.746, 10.543, 5.757], [7.939, 7.219, 3.424], [10.061, 2.394, 7.289], [5.7, 1.995, 1.65], [6.176, 3.592, 6.811], [10.567, 4.957, 0.072], [1.672, 7.457, 7.031], [1.849, 6.669, 11.347], [4.468, 1.469, 3.642], [6.486, 5.875, 2.014], [8.504, 3.82, 6.0], [2.937, 0.879, 11.439], [8.223, 9.686, 3.482], [3.458, 6.874, 5.515], [8.22, 6.971, 7.6], [4.311, 2.63, 12.353], [7.269, 3.65, 2.301], [6.075, 1.93, 8.677], [12.061, 10.47, 1.231], [0.803, 7.678, 2.447], [10.764, 11.938, 4.455], [1.888, 11.452, 5.271], [1.091, 0.396, 7.086], [12.132, 6.146, 7.232], [4.499, 5.075, 9.574], [7.165, 7.041, 0.016], [6.931, 0.306, 0.62], [8.866, 6.151, 5.437], [3.535, 11.563, 9.905], [7.916, 0.418, 9.07], [9.93, 7.534, 2.147], [2.935, 3.943, 8.061], [12.093, 2.937, 2.121], [4.954, 7.855, 7.21], [7.079, 9.059, 7.457], [2.37, 0.092, 1.13], [7.242, 10.592, 9.392], [6.091, 5.872, 7.97], [10.233, 6.636, 8.832], [8.027, 3.534, 11.162], [2.796, 8.953, 1.51]]}}, "structure_relaxed_by_dft": {"cubic_cell_side_angstrom": 12.468, "positions_angstrom": {"B": [[0.814, 8.906, 0.785], [12.257, 4.699, 1.187], [1.041, 8.509, 11.568], [0.779, 1.562, 0.942], [0.15, 11.679, 8.403], [0.386, 12.298, 1.691], [9.598, 0.577, 7.95], [10.288, 1.882, 1.603], [11.684, 1.711, 10.551], [0.027, 10.25, 9.207], [3.7, 6.666, 10.347], [11.719, 1.081, 1.264], [3.145, 3.913, 0.922], [12.407, 9.197, 10.452]], "Si": [[9.61, 7.138, 12.368], [5.81, 11.944, 5.977], [0.671, 2.364, 4.188], [6.146, 1.708, 5.223], [0.864, 9.441, 6.036], [2.419, 2.326, 1.937], [4.085, 11.702, 4.296], [3.871, 10.888, 2.032], [3.03, 7.09, 3.141], [4.109, 5.537, 1.709], [8.076, 2.43, 4.18], [2.972, 2.703, 4.907], [0.946, 2.205, 11.469], [10.114, 11.206, 0.046], [3.135, 7.964, 8.865], [9.873, 11.568, 6.563], [11.231, 6.335, 5.053], [0.523, 4.037, 7.897], [5.715, 3.345, 10.586], [3.901, 4.596, 6.03], [8.489, 11.542, 1.834], [4.567, 0.194, 7.955], [11.786, 5.966, 2.689], [11.594, 10.151, 7.387], [11.254, 3.229, 9.298], [10.683, 9.859, 3.22], [12.246, 2.334, 6.399], [11.264, 0.461, 9.101], [12.1, 8.444, 4.379], [0.504, 0.041, 3.722], [5.278, 10.179, 10.65], [10.512, 8.382, 10.559], [1.424, 4.488, 12.431], [2.979, 1.707, 7.128], [1.905, 9.714, 9.991], [9.436, 0.844, 3.107], [5.621, 10.844, 0.402], [5.4, 7.78, 10.974], [8.799, 9.923, 11.029], [9.898, 4.787, 10.325], [9.092, 3.416, 0.908], [7.428, 9.329, 0.489], [10.438, 1.023, 11.967], [8.194, 1.218, 11.261], [3.784, 7.213, 0.115], [7.794, 10.585, 5.774], [7.928, 7.188, 3.434], [10.053, 2.454, 7.33], [5.746, 2.007, 1.633], [6.167, 3.552, 6.842], [10.578, 5.023, 0.161], [1.676, 7.456, 7.047], [1.879, 6.628, 11.346], [4.46, 1.48, 3.572], [6.486, 5.857, 2.019], [8.485, 3.807, 6.029], [2.956, 0.856, 11.448], [8.268, 9.679, 3.505], [3.473, 6.896, 5.525], [8.23, 6.983, 7.599], [4.34, 2.605, 12.353], [7.297, 3.655, 2.334], [6.058, 1.923, 8.701], [12.01, 10.447, 1.238], [0.865, 7.746, 2.504], [10.8, 11.985, 4.449], [1.895, 11.45, 5.275], [1.05, 0.367, 7.086], [12.139, 6.148, 7.273], [4.486, 5.02, 9.555], [7.201, 7.032, 0.027], [6.916, 0.295, 0.607], [8.876, 6.155, 5.442], [3.497, 11.567, 9.893], [7.913, 0.427, 9.046], [9.936, 7.446, 2.185], [2.909, 3.911, 8.07], [12.14, 2.943, 2.104], [4.947, 7.917, 7.209], [7.088, 9.081, 7.446], [2.369, 0.049, 1.137], [7.238, 10.613, 9.371], [6.058, 5.907, 7.951], [10.251, 6.687, 8.863], [7.992, 3.574, 11.236], [2.791, 8.908, 1.441]]}}, "run_times": ["melt and quenches on learned NEPs in LAMMPS, and an anneal on PET-MAD-S 1.6, 6 runs (100 atoms): 3,749 to 4,882 s each on 4 vCPUs (AMD EPYC).", "r²SCAN+rVV10 relaxation in VASP, 6 runs (100 atoms): 414 to 839 s each on 16 vCPUs (AMD EPYC, Intel Xeon).", "r²SCAN response to a field in VASP, with no result, 3 runs: 30 to 59 s each on 16 vCPUs (AMD EPYC, Intel Xeon).", "r²SCAN+rVV10 elastic constants in VASP, 6 runs (100 atoms): 491 to 861 s each on 16 vCPUs (AMD EPYC, Intel Xeon).", "HSE06 levels in VASP, 4 runs (100 atoms): 87 to 129 s each on 16 vCPUs (AMD EPYC, Intel Xeon).", "r²SCAN optical spectrum in VASP, 4 runs (100 atoms): 356 to 469 s each on 16 vCPUs (AMD EPYC).", "r²SCAN response to a field in VASP (100 atoms): 1,499 s on 16 vCPUs (AMD EPYC).", "r²SCAN+rVV10 force constants in VASP (100 atoms): 432 s on 16 vCPUs (AMD EPYC)."]}